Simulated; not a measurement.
{"material": "amorphous C₄₅Si₂₆H₂₂N₇ at 2.226 g/cm³", "nominal_atomic_percent": {"C": 45.0, "H": 22.0, "N": 7.0, "Si": 26.0}, "how_its_cells_were_made": "Learned potentials (NEPs) cooled 6 melts of about 117 atoms (starting temperature 3700 to 4000 K) at 8.1 to 35 K/ps, at the stated density. Of several coolings of each, the amorphous one of lowest energy was annealed by the learned potential PET-MAD. The amorphous ones were 6 from NEP89. VASP, in r²SCAN+rVV10 without spin, then relaxed each glass's atoms at 0 K. Springs hindered gas molecules from forming while it was hot. The density is an input. So fast a quench leaves far more dangling bonds than a real film has, and the composition may really crystallise or unmix.", "cell": "Number 3 of 6. One cell's values scatter about the glass's.", "atoms_in_the_cell": {"C": 53, "H": 26, "N": 8, "Si": 31}, "structure": {"method": "A learned potential's quench, last relaxed in r²SCAN+rVV10 by our DFT code.", "cubic_cell_side_angstrom": 10.707, "positions_angstrom": {"C": [[0.56, 5.21, 9.3], [10.46, 2.96, 9.94], [1.49, 6.31, 5.88], [9.07, 0.4, 6.76], [2.1, 3.82, 7.06], [0.9, 1.34, 6.02], [4.43, 1.93, 6.63], [9.59, 6.81, 3.14], [7.18, 10.15, 3.98], [2.7, 2.31, 2.35], [0.71, 4.04, 10.18], [9.29, 2.61, 4.7], [6.58, 1.9, 0.19], [6.11, 6.9, 8.85], [0.22, 9.01, 1.05], [5.77, 8.18, 9.57], [3.38, 0.09, 3.15], [9.39, 7.79, 4.32], [5.08, 1.84, 2.7], [3.51, 10.19, 10.17], [6.36, 2.38, 2.6], [6.39, 0.5, 10.43], [10.12, 2.05, 3.63], [0.16, 5.65, 6.12], [4.0, 2.8, 2.66], [4.62, 5.29, 6.63], [6.12, 3.01, 10.27], [5.04, 8.91, 4.34], [8.6, 6.62, 2.22], [5.17, 3.0, 9.1], [2.41, 1.04, 3.09], [10.27, 2.59, 2.41], [1.87, 8.17, 3.45], [5.87, 7.88, 4.72], [7.53, 5.92, 6.13], [7.31, 1.93, 1.52], [1.76, 2.82, 1.39], [1.1, 9.17, 6.13], [6.47, 0.37, 8.88], [7.27, 9.06, 7.17], [7.33, 7.43, 2.21], [0.24, 6.22, 2.83], [1.82, 3.89, 0.45], [4.8, 0.29, 2.65], [9.47, 3.46, 7.57], [5.44, 8.36, 0.17], [8.18, 3.4, 4.79], [2.55, 9.65, 5.86], [3.66, 10.63, 8.89], [9.51, 2.86, 8.93], [10.61, 1.73, 0.05], [5.63, 10.27, 3.87], [0.49, 1.98, 1.41]], "H": [[9.76, 3.52, 2.13], [8.13, 2.64, 1.45], [4.57, 7.87, 2.5], [0.14, 5.27, 2.3], [0.92, 9.85, 1.06], [9.66, 1.19, 0.14], [6.37, 6.05, 9.5], [8.8, 2.05, 9.11], [7.5, 8.2, 1.43], [6.33, 3.97, 0.03], [7.77, 0.16, 3.42], [0.59, 1.06, 10.23], [0.75, 0.99, 1.79], [2.86, 9.32, 10.33], [0.48, 10.62, 8.41], [10.6, 8.87, 0.02], [4.23, 3.49, 9.38], [8.96, 10.02, 9.42], [2.3, 1.53, 8.27], [9.44, 7.2, 10.14], [2.69, 4.07, 7.96], [7.77, 0.95, 1.69], [10.06, 9.29, 1.65], [7.25, 10.64, 0.12], [8.83, 6.0, 1.37], [7.74, 4.55, 2.28]], "N": [[1.0, 7.64, 8.62], [3.43, 5.8, 9.45], [9.18, 7.12, 7.63], [2.09, 6.8, 0.58], [3.44, 7.79, 7.58], [5.72, 4.9, 3.98], [4.5, 5.53, 1.54], [2.98, 5.2, 4.08]], "Si": [[0.79, 0.8, 4.18], [1.73, 7.72, 7.05], [9.32, 6.6, 5.89], [1.15, 7.58, 1.81], [5.85, 6.05, 5.31], [4.89, 1.3, 8.41], [5.82, 9.48, 8.21], [7.02, 3.91, 3.4], [9.88, 2.06, 6.35], [7.8, 4.06, 6.54], [1.68, 6.42, 4.05], [0.22, 10.56, 6.94], [5.46, 7.12, 1.6], [7.55, 10.41, 5.86], [4.38, 6.43, 8.14], [7.46, 7.24, 7.51], [3.17, 5.39, 0.45], [7.53, 8.32, 3.88], [0.36, 4.48, 7.45], [10.19, 6.78, 8.93], [1.84, 6.53, 9.59], [8.14, 10.43, 8.25], [5.36, 0.66, 5.64], [0.34, 9.01, 4.41], [2.42, 2.04, 6.87], [2.89, 5.04, 5.88], [4.97, 10.23, 0.65], [5.43, 3.59, 7.21], [3.18, 9.26, 4.19], [3.65, 9.51, 7.32], [4.28, 4.64, 3.05]]}}, "density": {"method": "It's an input.", "g_per_cm3": 2.23}, "pressure": {"method": "The static pressure at that density, in r²SCAN+rVV10 by our DFT code.", "known_error": "It was within 1.5 GPa of VASP's in 19 films. It depends on the quench, and isn't a prediction of a deposited film's stress.", "gpa": -3.0}, "thermal_conductivity": {"method": "Calculated by the harmonic theory of Allen and Feldman, in r²SCAN+rVV10 without spin, by our plane-wave PAW DFT code. That relaxed the cell's atoms again at its volume, to 0.003 eV/Å, and found its force constants by perturbation theory, at 500 eV and the k-point (¼, ¼, ¼). They were interpolated to 4×4×4 wavevectors. The long-ranged forces of the Born charges are left out in this cell, where the filled and empty levels at that k-point, which may be a defect's, lie within 0.5 eV, and the levels there are smeared by 0.05 eV. A mode's diffusivity sums its couplings to the others by the heat flux, and we gave that sum's delta function a Gaussian's standard deviation of 1.9 meV, which is four spacings of the lower half of the modes. The modes have Bose–Einstein statistics, and the structure is frozen at every temperature. Anharmonicity, the long free paths of sound waves, any electrons' heat and a film's interfaces are left out.", "known_error": "It failed its check, and can read far too low. For 17 films of silicon nitride, silicon and carbon at room temperature, it gave a median 0.7 of the measured value, and 0.4 to 1.0 for eight in ten. It told them apart no better than one constant does. Hydrogenated silicon came out at a third of the measured value, and a bulk diamond-like carbon at under a tenth. Three carbon films read 0.8 to 1.5 at room temperature, and 0.4 to 0.9 at 100 K.", "cautions": ["Some of these results are doubtful; see the notes after them."], "at_300_k_w_per_m_k": 0.939, "along_x_y_and_z_at_300_k_w_per_m_k": [1.05, 0.836, 0.933], "by_temperature_w_per_m_k": {"100 K": 0.387, "150 K": 0.599, "200 K": 0.752, "250 K": 0.861, "300 K": 0.939, "400 K": 1.04, "500 K": 1.09, "600 K": 1.13}, "notes_on_the_results": {"cautions": ["In this cell, halving or doubling the Gaussian changes the value at 100 K by 14%."]}}, "run_times": ["r²SCAN+rVV10 relaxation, perturbation theory and Allen–Feldman sums in our DFT code (118 atoms): 573 s on 16 vCPUs (AMD EPYC)."]}